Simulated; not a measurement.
{"formula": "CsAuF6", "space_group": "R-3", "property": "orbital make-up of the electronic states", "method": {"name": "r²SCAN, with Löwdin's projections of the states", "program": "our DFT code", "known_error": "In our tests on 61 crystals, our DFT code and VASP agreed within 0.05 eV on a centre and 1 point on a share nine times in ten, but another choice of orbitals often changes a share by 10 to 60% of itself, and typically moves a centre by 0.1 eV, or by 0.3 for an early metal's d and 0.7 for a metal's p."}, "notes": ["Our DFT code projects the states on free atoms' orbitals, made orthogonal by Löwdin's method, and our own script averages over energy, so counts and shares are approximate.", "A shell's centre is the mean energy of the middle 80% of its filled states, over all its element's atoms, and its marks are the means around their 10% and 90% points. Its count includes its share of the bonds, so a formally empty shell has one too.", "What a shell has below the lowest energy that is counted, as in the 2s bands of N, O and F, is left out, so its count can be short.", "Energies are from the valence-band top, and states are counted down to −12 eV, or −17 for Cs 5p. A shell may have gaps between its marks, so its centre is a mean and needn't be a level. Weight in a distant band can pull a mark far out, and the centre too.", "The shares of the highest filled and the lowest empty state are means over any states that are degenerate with them. Those within 0.3 eV can differ, since a flatter band nearby can outweigh that state.", "The rest of the states lies in shells that aren't named, such as most elements' outer s, or in no orbital, as between the atoms. Most metals' empty p shells aren't projected on, so their neighbours' counts and shares take in part of that weight.", "The empty d shell of Cs isn't projected on, so the other atoms' shares take in part of that weight.", "These states are calculated without spin–orbit coupling, which would split Au 5d and Cs 5p.", "The remaining notes are on the crystal's structure and ground state.", "In our tests on compounds of Rh, Ir, Pd, Pt or Au with oxygen or a halogen, the gap in r²SCAN was typically 30 to 50% narrower than HSE06's, which may itself be too wide.", "With spin–orbit coupling a gap in r²SCAN is usually too narrow, so it needn't be nearer the real one than the gap without."], "structure": {"cell": {"a": 7.864, "c": 7.968}, "sites": [["Cs", "3a", 0, 0, 0], ["Au", "3b", 0, 0, 0.5], ["F", "18f", 0.0496, 0.2165, 0.6411]], "relaxed_in": "r²SCAN", "starting_structure": "a calculated one from the Materials Cloud three-dimensional crystals database, as copied in the data set Massive Atomic Diversity"}, "values": {"filled_shells": {"Cs 5p": {"electrons_per_atom": 6.0, "centre_eV": -3.82, "lower_mark_eV": -4.2, "upper_mark_eV": -2.6}, "Au 5d": {"electrons_per_atom": 7.9, "centre_eV": -4.89, "lower_mark_eV": -6.4, "upper_mark_eV": -0.2}, "F 2p": {"electrons_per_atom": 5.5, "centre_eV": -1.9, "lower_mark_eV": -5.2, "upper_mark_eV": -0.4}}, "shares_within_0.3_eV_of_the_valence_band_top_percent": {"F 2p": 72, "Au 5d": 26, "the rest": 2}, "shares_within_0.3_eV_of_the_conduction_band_bottom_percent": {"F 2p": 55, "Au 5d": 41, "the rest": 4}, "shares_of_the_highest_filled_state_percent": {"F 2p": 74, "Au 5d": 25, "the rest": 1}, "shares_of_the_lowest_empty_state_percent": {"F 2p": 54, "Au 5d": 42, "the rest": 5}}, "ground_state": {"method": "r²SCAN", "program": "our DFT code", "energy_above_hull_meV_per_atom": 0, "magnetic_order": "none"}, "notes_on_the_results": {"notes": ["The highest energy at which Cs 5p holds most of the states is −3.55 eV, and the next band begins 0.50 eV above that."]}, "run_times": {"this_property": ["Our DFT code, r²SCAN single point with density of states (8 atoms, 5×5×5 k-mesh, 11×11×11 k-mesh for the density of states): 9 s on 16 vCPUs (AMD EPYC)."]}}